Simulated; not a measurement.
{"formula": "Bi4SnS7", "space_group": "P-3m1", "property": "lattice thermal conductivity", "of": {"temperature_K": 600}, "method": {"name": "the phonons' Boltzmann equation with three-phonon, four-phonon and isotope scattering, and wave-like tunnelling between branches, on forces from r²SCAN+rVV10", "program": "The DFT code, phono3py 4.13 and FourPhonon 1.3, with our own scripts for the force constants", "known_error": "In our tests near 300 K, some in PBEsol, crystals that were too anharmonic for this method or had imaginary modes came out at 0.3 to 4 times the measured value."}, "notes": ["The crystal is taken as perfectly ordered, and any mixing of its elements on one kind of site, as in a solid solution, would usually lower the conductivity, and greatly if their masses differ widely.", "An element's sites are numbered in the order in which the structure lists them.", "Wavevectors q are in the reciprocal axes of the conventional cell.", "The vibrations are calculated without spin–orbit coupling, which can shift them with such heavy atoms.", "The remaining notes are on the crystal's structure and ground state.", "The ground state's two gaps alone don't show whether spin–orbit coupling has inverted the bands.", "Without spin–orbit coupling, the gap in r²SCAN+rVV10 of a compound of Pb, Bi or Po can be far wider than the real one, as it is in PbTe and Bi₂Te₃.", "With spin–orbit coupling a gap in r²SCAN+rVV10 is usually too narrow, unless the bands are inverted, so it needn't be nearer the real one than the gap without."], "caution": "Some of these results are doubtful; see the notes after them.", "values": {"conductivity_W_per_m_K": null}, "structure": {"cell": {"a": 4.027, "c": 22.076}, "sites": [["Bi", "2d", "1/3", "2/3", 0.1619], ["Bi", "2d", "1/3", "2/3", 0.4158], ["Sn", "1a", 0, 0, 0], ["S", "1b", 0, 0, 0.5], ["S", "2c", 0, 0, 0.2261], ["S", "2d", "1/3", "2/3", 0.6489], ["S", "2d", "1/3", "2/3", 0.9234]], "relaxed_in": "r²SCAN+rVV10", "starting_structure": "a calculated one, made by putting other elements into a structure from the Materials Project or the Crystallography Open Database and relaxing it with the learned potential PET-OMat"}, "ground_state": {"method": "r²SCAN+rVV10", "program": "dft", "energy_above_hull_meV_per_atom": 42, "magnetic_order": "none"}, "notes_on_the_results": {"notes": ["The conductivity isn't settled, since at 600 K the calculated widths of its phonons are on average 18.0% of their frequencies, counting none as over 100%, and we trust this perturbation theory only up to 8%. Without four-phonon scattering, whose calculated rates are unsure once they are so high, the mean width would be 11.5%. The fitted force constants give no imaginary phonon.", "Much of the heat would pass by tunnelling between modes, which this method overestimates in a crystal of weakly bound layers, chains or molecules. The solution itself came to 0.92 W/(m K), as a mean over directions. That and the figures below may be far off, and count as no values. In our tests, crystals that were too anharmonic mostly came out at 0.4 to 0.9 times their measured conductivities, but CuI at 4 times. The force constants were fitted to the forces in 90 randomly displaced supercells, with Born charges found by perturbation theory with r²SCAN.", "By direction, the solution came to 1.13 W/(m K) in the plane of a and b, and 0.48 along c. The lowest isn't settled, since much of it is tunnelling between modes, which this method overestimates across weakly bound layers or chains.", "The heat capacity is 1.58 MJ/(m³ K). In displacements as large as classical thermal motion's, the cubic forces are 28% of the harmonic ones. The strongest bonds set that figure, which says little of a loosely held atom. Over all the modes, most of which carry little heat, the phonons' widths are on average 18.0% of their frequencies, and would be 11.5% without four-phonon scattering. Four-phonon collisions make 21% of the scattering of those that carry the heat.", "Half of the heat is carried by phonons below 27 cm⁻¹, and nine tenths below 141, in a spectrum that reaches 266. Half is carried by free paths of over 8.6 nm, in modes that hold 1.00% of the heat capacity. Half is carried by phonons that are faster than 1.6 km/s, and half by those that live longer than 5.2 ps. These medians follow whichever modes still carry the heat, so more scattering can raise them.", "By frequency, in steps of 20 cm⁻¹ from zero, the shares of the heat are 25, 35, 13, 7, 3, 3, 4, 3, 2 and 1%, with 4% above 200. By branch, counted from the lowest at each wavevector, the first 6 carry 17, 12, 10, 6, 15 and 6%, and the other 30 together 33%.", "These are the 8 modes with the largest shares of the heat on this mesh of 675 wavevectors, each with its number of equivalent wavevectors, its frequency, speed and lifetime, and their joint share: branch 5 at q = (1/15, 0, 0), ×6, 24 cm⁻¹, 3.6 km/s, 9.0 ps, 5.4%; branch 5 at q = (0, 1/15, 1/3), ×6, 25 cm⁻¹, 3.1 km/s, 13 ps, 4.7%; branch 1 at q = (1/15, 0, 0), ×6, 12 cm⁻¹, 2.0 km/s, 21 ps, 4.1%; branch 3 at q = (0, 0, 1/3), ×2, 12 cm⁻¹, 2.3 km/s, 48 ps, 3.5%; branch 5 at q = (1/15, 0, 1/3), ×6, 27 cm⁻¹, 2.8 km/s, 10 ps, 3.2%; branch 2 at q = (1/15, 0, 0), ×6, 14 cm⁻¹, 2.0 km/s, 14 ps, 2.6%; branch 1 at q = (1/15, 0, 1/3), ×6, 13 cm⁻¹, 1.4 km/s, 33 ps, 2.6%; branch 2 at q = (1/15, 0, 1/3), ×6, 13 cm⁻¹, 1.6 km/s, 21 ps, 2.1%. The modes nearest Γ also stand for the longer waves that the mesh misses, so their shares, and those of the lowest frequencies, depend on the mesh. The four-phonon rates are sampled at random, so the lifetime and share of a mode that is scattered mostly that way can be far off.", "It would be 17% higher without four-phonon scattering, the same with one isotope of each element, and the same by relaxation times, which treat every collision as resisting the flow. Tunnelling between modes gives 45% of it, or 0.42 W/(m K), which is left out of the shares of the heat above. Our own correction for the longest sound waves, which phono3py's mesh samples poorly, gives 7% of the conductivity. In grains of 100 nm, whose walls scatter every phonon, it is 0.84 W/(m K), or 91% as much. That includes 0.42 W/(m K) of tunnelling, which was calculated again with the walls' scattering added to the modes' widths. Of the heat in those grains, tunnelling aside, half is carried below 36 cm⁻¹ and nine tenths below 156, and the lowest three branches carry 35%. Tunnelling isn't calculated again for the mean values without four-phonon scattering and with one isotope of each element, but is held at 0.42 W/(m K).", "By the fitted force constants, the lowest optical mode at Γ is 16 cm⁻¹, moving the atoms mostly perpendicular to c, with 77% of its kinetic energy on Bi (49% on Bi2 and 28% on Bi1) and 13% on S; and the lowest mode of the waves that double the cell, at A, is 11 cm⁻¹, moving the atoms mostly perpendicular to c, with 64% of its kinetic energy on Bi (64% on Bi1), 20% on Sn and 16% on S. Under 40 cm⁻¹ the fit can be off by tens of cm⁻¹, and can hide a weak instability. A mode can be low because its atoms are heavy, so these shares needn't show which atom is held most loosely.", "At 600 K its phonons are strongly damped. Heat then also shifts their frequencies, which is left out, and can change the value by a third or more.", "A separate calculation of its harmonic spectrum, by frozen waves, found no imaginary mode at its own wavevectors.", "The remaining notes are on the crystal's structure and ground state.", "Another structure of this formula, one built by analogy with a form of SnSb₄S₇, in space group P2_1/m, lies 16 meV per atom below the crystal."]}, "run_times": {"this_property": ["Drawing of randomly displaced supercells: 1 s on 4 vCPUs (Intel Xeon).", "r²SCAN+rVV10 single point, 57 runs: from 11 s (36 atoms, 8 k-points) to 2.1 min (60 atoms, 12 k-points) on 4 vCPUs, summing to 37 min.", "r²SCAN+rVV10 single point, 37 runs: from 7 s (36 atoms, 9 k-points) to 42 s (60 atoms, 6 k-points) on 16 vCPUs, summing to 9.1 min.", "r²SCAN DFPT permittivity and Born charges with their ground state (12 atoms, 144 k-points, further k-points of its own for the field's response): 4 s on one H100 GPU.", "phono3py and FourPhonon, phonon Boltzmann transport with three-phonon scattering and randomly sampled four-phonon processes, after a fit of force constants to given forces (12 atoms, 675 three-phonon q-points): 4.3 min on 16 vCPUs (AMD EPYC).", "Together these used 6.1 vCPU-hours and 4 s of an H100."]}}